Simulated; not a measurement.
{"formula": "La2Rh3IrSb4", "space_group": "P-4m2", "property": "Mössbauer parameters", "of": {"nucleus": "121Sb"}, "method": {"name": "r²SCAN", "program": "dft", "known_error": "In our tests its isomer shifts missed 16 measured ones by 0.5 mm/s on average, and its quadrupole couplings missed 83 measured ones of various elements, three of them Sb's, by 10% in the median."}, "notes": ["The parameters are for atoms at rest. Velocities are for the γ ray of 37.13 keV. The coupling is eQVzz, for the ground level's tabulated quadrupole moment Q of −543 mb (Stone, IAEA, INDC(NDS)-0833, 2021). A site's number counts its element's sites in the structure's order.", "The hyperfine field rests on the calculated magnetic order, leaves out its orbital and dipolar parts, and isn't given as a value. At Sb in Pd₂MnSb it was 15% too large (Phys. Rev. C 13, OSTI 7362589).", "The isomer shift is against InSb, from the density at the nucleus by a straight line that is fitted to the measured shifts of 16 sites. In our tests that line put InSb itself at +0.47 mm/s, and not at zero. How well it ranks similar crystals hasn't been tested.", "Spin–orbit coupling is left out, which can move the gradients at and beside Ir and Sb. In our tests it moved some heavy elements' by next to nothing, and Bi's in Bi₂Se₃ by over half.", "The gradients are those of the magnetic state, whose order, uneven filling of the orbitals or slight distortion can give a site a gradient or an asymmetry that the structure's symmetry forbids.", "The remaining notes are on the crystal's structure and ground state.", "The magnetic orders were compared without spin–orbit coupling, which is strong on Rh, and can change which is lowest."], "caution": "The crystal's structure or ground state is in some doubt; see the notes after the results.", "values": {"sites": {"Sb1": {"isomer_shift_mm_per_s": 1.36, "quadrupole_coupling_mm_per_s": 6.89, "Vzz_1e21_V_per_m2": -15.7, "asymmetry": 0, "Vzz_axis": "along c", "contact_hyperfine_field_T": null}, "Sb2": {"isomer_shift_mm_per_s": 1.43, "quadrupole_coupling_mm_per_s": 6.67, "Vzz_1e21_V_per_m2": -15.2, "asymmetry": 0, "Vzz_axis": "along c", "contact_hyperfine_field_T": null}, "Sb3": {"isomer_shift_mm_per_s": 2.25, "quadrupole_coupling_mm_per_s": 1.55, "Vzz_1e21_V_per_m2": -3.53, "asymmetry": 0.03, "Vzz_axis": "along c (towards a neighbouring Rh)", "contact_hyperfine_field_T": null}}, "mean_isomer_shift_mm_per_s": 1.82}, "structure": {"cell": {"a": 4.558, "c": 10.483}, "sites": [["La", "2g", 0, 0.5, 0.2461], ["Rh", "1a", 0, 0, 0], ["Rh", "2g", 0, 0.5, 0.6212], ["Ir", "1b", 0.5, 0.5, 0], ["Sb", "1c", 0.5, 0.5, 0.5], ["Sb", "1d", 0, 0, 0.5], ["Sb", "2g", 0, 0.5, 0.8679]], "relaxed_in": "r²SCAN", "starting_structure": "a calculated one from the Alexandria database"}, "ground_state": {"method": "r²SCAN", "program": "dft", "energy_above_hull_meV_per_atom": 16, "magnetic_order": "ferromagnetic", "kind_of_order_is_decided_in_this_method": false}, "notes_on_the_results": {"notes": ["At Sb1 the calculation gives a contact hyperfine field of +0.8 T, counted as positive along the crystal's net spin moment.", "At Sb2 the calculation gives a contact hyperfine field of −0.4 T, counted as positive along the crystal's net spin moment.", "At Sb3 the calculation gives a contact hyperfine field of +4.4 T, counted as positive along the crystal's net spin moment.", "By Löwdin's projections, Sb1's valence shell holds 1.53 s and 3.35 p electrons, of which the p orbital along the axis of Vzz holds 1.25 electrons, and the two across it 1.05 each on average; Sb2's valence shell holds 1.53 s and 3.36 p electrons, of which the p orbital along the axis of Vzz holds 1.25 electrons, and the two across it 1.06 each on average; Sb3's valence shell holds 1.50 s and 3.44 p electrons, of which the p orbital along the axis of Vzz holds 1.14 electrons, and the two across it 1.15 each on average. These counts move charge from anions to cations, so they compare only between sites with like neighbours, and to about 0.03 electron. In our tests an imbalance of under 0.2 electron followed the gradient poorly. In a few test crystals an s electron was worth about −19 mm/s of shift, and a p electron +1.", "The remaining notes are on the crystal's structure and ground state.", "The magnetic order is undecided, since the lowest states are too close to rank with confidence. DFT often gives a metal weak moments that the real one lacks, so this one's may not be real."]}, "run_times": {"this_property": ["r²SCAN single point with electric field gradients, 2 runs (10 atoms, spin-polarised): 48 s (864 k-points) and 1.7 min (1,800 k-points) on 16 vCPUs (AMD EPYC).", "r²SCAN single point (10 atoms, 512 k-points, spin-polarised): 62 s on 16 vCPUs (AMD EPYC).", "Together these used 56 vCPU-minutes."]}}